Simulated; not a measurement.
{"formula": "BaAlV2O8", "space_group": "P-3m1", "property": "band gap", "method": {"name": "HSE06, without phonons or spin–orbit coupling", "program": "dft", "known_error": "In our tests HSE06 and r²SCAN disagreed on which magnets are half-metals, as on Co₂MnSi and Co₂FeSi, and we have no test of one spin's gap against measurement."}, "notes": ["HSE06 exaggerates a metal's splitting of the spins, and can make a half-metal of one that really has no such gap, or no moments.", "The calculation keeps the crystal's symmetry, so it could miss a gap that needs orbitals or charges to order, or atoms to pair.", "The remaining notes are on the crystal's structure and ground state.", "r²SCAN can give a metal moments that are too large, or that the real one lacks, and can choose the wrong order."], "caution": "The crystal's structure or ground state is in some doubt; see the notes after the results.", "structure": {"cell": {"a": 5.41, "c": 7.103}, "sites": [["Ba", "1a", 0, 0, 0], ["Al", "1b", 0, 0, 0.5], ["V", "2d", "1/3", "2/3", 0.2674], ["O", "2d", "1/3", "2/3", 0.0333], ["O", "6i", 0.1588, 0.8412, 0.3407]], "relaxed_in": "r²SCAN", "starting_structure": "a calculated one from the Alexandria database"}, "values": {"band_gap_eV": 0.0, "gap_of_one_spin_eV": 5.41, "sizes_of_the_largest_moments_within_atomic_spheres_μB": {"O": 0.17}}, "ground_state": {"method": "r²SCAN", "program": "dft", "energy_above_hull_meV_per_atom": 92, "band_gap_eV": 0.0, "magnetic_order": "ferromagnetic", "kind_of_order_is_decided_in_this_method": false}, "notes_on_the_results": {"notes": ["It is a half-metal in HSE06: the majority spin has a gap of 5.41 eV, with the Fermi level about 0.6 eV above the gap's lower edge.", "In r²SCAN it is a half-metal too.", "The remaining notes are on the crystal's structure and ground state.", "The magnetic order is undecided, since a rougher run with opposed spins, which are slight within the atomic spheres, ended near or below parallel spins and wasn't followed up.", "The ground state's Fermi level lies about 0.5 eV below a gap of about 3.4 eV, with 1 hole between them for every 12 atoms. The crystal's carriers and moments are those of holes in its anions' p bands. A functional without exact exchange spreads such holes too far, and so can a hybrid on the same symmetric structure. A real crystal would probably trap them, on single anions or in bonds between two, and not be a magnetic metal."]}, "run_times": {"this_property": ["HSE06 single point with band energies (12 atoms, 100 k-points, bands at 9 k-points, spin-polarised): 57 s on 16 vCPUs (AMD EPYC).", "PBEsol+U single point (12 atoms, 18 k-points, spin-polarised): 7 s on 4 vCPUs (AMD EPYC).", "HSE06 single point (12 atoms, 100 k-points, spin-polarised): 30 s on 16 vCPUs (AMD EPYC).", "Together these used 24 vCPU-minutes."]}}